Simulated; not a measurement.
{"formula": "Bi2TeO6", "space_group": "P2_1/c", "property": "point defect", "of": {"defect": "Te on Bi's site"}, "method": {"name": "DD-RSH-CAM supercell at one k-point, with the atoms held where r²SCAN left them after a search in PBEsol, and corrected for its size", "program": "VASP 6.6.1, with our DFT code for the band gap and the permittivities, and pydefect 0.10.1 for the correction"}, "notes": ["Charges from +1 to −3 were calculated, in a supercell of 72 atoms whose images lie 10.9 Å apart. There, at one mean-value k-point, away from Γ, VASP relaxed 19 defect structures with PBEsol, and then, with r²SCAN, the best at each charge that the defect held. A relaxation stops, often at its first step in the second functional, once it is predicted to gain under 4 meV more in the first or 8 meV in the second, and that gain is counted. One that runs out of steps may have up to 50 meV left. The size correction (after Kumagai and Oba) uses a static permittivity of 11.3 to 17.4 by axis.", "Only the nearest neighbours are listed, so longer bonds may be left out.", "In our tests on nine oxides of Zn, Cd or main-group metals, DD-RSH-CAM's gap was always wider than the measured one, by 0.7 eV on average. So this gap may be too wide, and levels may lie nearer one edge or both than is given.", "The remaining notes are on the crystal's structure and ground state.", "With spin–orbit coupling a gap in r²SCAN is usually too narrow, so it needn't be nearer the real one than the gap without."], "caution": "Some of these results are doubtful; see the notes after them.", "values": {"host_band_gap_eV": 6.09, "stable_charges": null, "transition_levels": [{"charges": "+1/-1", "above_valence_band_eV": 4.37, "below_conduction_band_eV": 1.72}, {"charges": "-1/-3", "above_valence_band_eV": null, "below_conduction_band_eV": null}]}, "structure": {"cell": {"a": 5.453, "b": 6.813, "c": 9.426, "beta": 123.48}, "sites": [["Bi", "4e", 0.2901, 0.1055, 0.7693], ["Te", "2a", 0, 0, 0], ["O", "4e", 0.1354, 0.0913, 0.2248], ["O", "4e", 0.2648, 0.7799, 0.0977], ["O", "4e", 0.3117, 0.1455, 0.0067]], "relaxed_in": "r²SCAN", "starting_structure": "a calculated one from the Open Quantum Materials Database"}, "ground_state": {"method": "r²SCAN", "program": "our DFT code", "energy_above_hull_meV_per_atom": 27, "magnetic_order": "none"}, "notes_on_the_results": {"notes": ["VASP then ran DD-RSH-CAM on five of the defect's structures and on the perfect cell, with the atoms held. Those are the states that were stable in r²SCAN or might become so, and the hybrid hasn't tested any other charge. The valence-band top is the perfect cell's highest level, moved by r²SCAN's step from its k-point to the true top, and the gap of 6.1 eV is DD-RSH-CAM's by our DFT code. These values leave out spin–orbit coupling, which narrows the ground state's gap by 0.40 eV. DD-RSH-CAM's share of exact exchange falls from 100% at short range to 24% at long range, which is the inverse of the crystal's electronic permittivity, and is half way between at 0.4 Å.", "The study in r²SCAN has these doubts. At a charge of −3, but for the move of the conduction-band bottom to HSE06's, electrons are bound hardly more deeply than in the perfect crystal, if at all, and may lie on the host. So that charge isn't counted. Whether a charge more negative than −1 is stable isn't known, since that turns on an energy that this method can't give. The hybrid ran only on its structures, so a level beside a charge of −3 isn't settled here either.", "As the Fermi level rises through the gap, the defect's charge seems to go from +1 to −1, then −3. (+1/−1) lies 4.37 eV above the valence-band top and 1.72 eV below the conduction-band bottom. It takes more than one electron at once (negative U), and there the charge 0 lies 0.54 eV higher. (−1/−3) isn't settled, and came out 4.76 eV above the valence-band top and 1.33 eV below the conduction-band bottom. It takes more than one electron at once (negative U), and there the charge −2 lies 0.41 eV higher.", "Counting from the valence-band top, the study from r²SCAN's energies, in HSE06's gap of 4.9 eV, has (+1/−1) at 3.51 eV; (−1/−3) at 3.75 eV. That puts (+1/−1) 1.40 eV and (−1/−3) 1.16 eV below HSE06's conduction-band bottom. Not all of that study's levels are settled.", "At a charge of +1, it has 3 O at 1.94 Å, where Bi had 3 O at 2.18 Å. At a charge of −1, it has 2 O at 2.00 to 2.03 Å, where Bi had 3 O at 2.18 Å (of which 1 O is now 3.08 Å away), and lies 0.3 Å off the site. At a charge of −3, it has 2 O at 2.22 to 2.32 Å, where Bi had 3 O at 2.18 Å (of which 2 O are now 3.46 to 3.62 Å away), and lies 1.1 Å off the site.", "At a charge of +1, DD-RSH-CAM leaves a force of 1.7 eV/Å, net of any in the perfect cell, on an atom, so that state might gain up to some tenths of an eV by relaxing.", "The remaining notes are on the crystal's structure and ground state.", "The crystal's relaxation moved far from the starting structure.", "The crystal lies 27 meV per atom above another structure of this formula, one from our own calculations in space group P2_1/c too but with its atoms arranged differently.", "Another structure of this formula, one from the Materials Project in space group Cmce, lies 19 meV per atom below the crystal.", "Without spin–orbit coupling, a wide gap in r²SCAN of an oxide of Bi is typically within about 10% of the measured edge of absorption."], "on_the_method": {"known_error": "This sort of defect wasn't checked systematically, but donors' levels deeper than 0.1 eV were 0.4 eV from measured ones on average, and anion vacancies' 0.2 eV."}}, "run_times": {"this_property": ["Our DFT code, r²SCAN DFPT permittivity and Born charges with their ground state (18 atoms, 36 k-points, further k-points of its own for the field's response): 15 s on 16 vCPUs (AMD EPYC).", "Our DFT code, RPA@r²SCAN dielectric matrix at one q-point with its ground state (18 atoms, 2 k-points, 1,218 empty bands, 150 eV screening cutoff): 30 s on 16 vCPUs (Intel Xeon).", "Our DFT code, DD-RSH-CAM single point (18 atoms, 24 k-points): 70 s on 16 vCPUs (AMD EPYC).", "Our DFT code, DD-RSH-CAM's screened stand-in single point with band energies (18 atoms, 24 k-points, bands at 3 k-points): 1.8 min on 16 vCPUs (AMD EPYC).", "Our DFT code, r²SCAN single point (18 atoms, 36 k-points): 10 s on 4 vCPUs (AMD EPYC).", "Our DFT code, HSE06 single point with band energies (18 atoms, 24 k-points, bands at 3 k-points): 87 s on 16 vCPUs (AMD EPYC).", "Our DFT code, r²SCAN single point with band energies (18 atoms, 72 k-points, bands at 4 k-points): 21 s on 4 vCPUs (AMD EPYC).", "Our DFT code, r²SCAN DFPT Γ-point phonons, permittivity and Born charges with their ground state (18 atoms, 36 k-points, further k-points of its own for the field's response): 46 s on 16 vCPUs (AMD EPYC).", "pydefect, finite-size charge corrections, 24 runs: 2 to 4 s each on 4 vCPUs, summing to 60 s.", "Its runs, timed or not, include those on the perfect crystal, and the semilocal search for the defect's structures."]}}